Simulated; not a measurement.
{"formula": "CePt5", "space_group": "P6/mmm", "property": "magnetic moments under pressure", "method": {"name": "r²SCAN, from cells of slightly less and more volume with the shape and atoms relaxed, at 0 K", "program": "dft", "known_error": "In our tests of r²SCAN on three strongly magnetic metals, the net moment's fall with pressure was within 12% of the measured one in two of them, but three times too small in YFe₂, and in 29 crystals whose d ln m/d ln V was 1 or more, another meta-GGA found no magnetic order in half, and typically differed by a factor of two in the rest."}, "notes": ["The values leave out spin–orbit coupling.", "The remaining notes are on the crystal's structure and ground state.", "r²SCAN leaves the 4f electron of trivalent Ce at the Fermi level, which can make an insulator a metal. A partly filled 4f shell has several states in r²SCAN, and a calculation can end in one that is up to 0.1 eV per atom above the lowest.", "r²SCAN can give a metal moments that are too large, or that the real one lacks, and can choose the wrong order."], "caution": "Some of these results are doubtful; see the notes after them.", "structure": {"cell": {"a": 5.383, "c": 4.409}, "sites": [["Ce", "1a", 0, 0, 0], ["Pt", "2c", "1/3", "2/3", 0], ["Pt", "3g", 0.5, 0, 0.5]], "relaxed_in": "r²SCAN", "starting_structure": "a measured one from the Crystallography Open Database"}, "values": {"log_moment_slope_with_log_volume": null, "hydrostatic_bulk_modulus_GPa": null}, "ground_state": {"method": "r²SCAN", "program": "dft", "energy_above_hull_meV_per_atom": 0, "magnetic_order": "antiferromagnetic"}, "notes_on_the_results": {"notes": ["Under pressure the energy jumps in a strained cell, as it does where the electrons end in another state, so the numbers that follow may be far off, and don't count as results. With 2% less and more volume (steps of 0.02 in ln V), and the shape and atoms relaxed, in the same magnetic order, the pressure changes by +4.03 and −3.65 GPa, which is a bulk modulus of 192 GPa. Each 1% of volume changes a by 0.37% and c by 0.25%. The integral of the spin density's size, which is 0.16 μB per atom, changes by −5.40% when squeezed and by +2.59% when stretched. Those make no single slope, as where the spin state changes. The squeezed side alone gives a d ln m/d ln V of 2.70 and the stretched side 1.29, and neither counts as a result.", "Its elastic constants didn't settle whether the structure is mechanically stable, and these results are for it with its symmetry kept.", "The remaining notes are on the crystal's structure and ground state.", "Learned potentials relaxed some other structures of this formula and put them higher, and DFT didn't calculate them, so one may still be lower."]}, "run_times": {"this_property": ["r²SCAN relaxation in a fixed cell, 8 runs (12 atoms, 392 k-points, spin-polarised): from 1.9 min to 3.6 min (both of those: 3 steps) on 16 vCPUs (AMD EPYC), summing to 19 min."]}}